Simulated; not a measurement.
{"subject": "A step of wet etching: the Si–Si bond of SiH(SiH₃)₂–SiH₃, attacked in water by HF₂⁻ with NH₄⁺, with 3 further water molecules", "context": "The cluster is a free molecule that stands for one site of silicon, with no lattice to hold it. The etchant is met in buffered HF. Clusters and etchants are crossed systematically, so this needn't be a workable etch, and one step's rate isn't a film's etch rate.", "cluster_smiles": "[SiH3][SiH:1]([SiH3])[SiH3:2]", "etchant_smiles": "[F-:3].F.[NH4+]", "numbered_atoms": "1 is the centre, 2 leaves it, and 3 or an atom like it attacks. Protons on N, O, S and halogens are free to move, so the names are of the starting forms.", "total_charge": 0, "method": {"search": "A learned potential (OrbMol-v2), with a correction for the solvent that we fitted to DFT, searched at random for the complexes, intermediates and saddles, with protons passing directly or by way of the other molecules. It kept only paths on which the named etchant breaks the named bond, though a water may bind the centre too, and which leave the cluster's other bonds whole. So an attack by another of the molecules, on another bond or on a capping group may be faster. Most of that search ran on a quicker network that we taught to copy the potential, which then refined the lowest. All structures are closed shells, so no path by way of radicals, or of the solid's own electrons and holes, was searched.", "structures_and_vibrations": "B3LYP-D4 in PySCF, in a C-PCM continuum of water with SMD's radii (but at least 2 Å for metals), then converged the lowest candidates, followed each saddle downhill to both its ends by relaxations in short steps, and gave the vibrations, by differences of its forces. Its basis is def2-SVP on H to F, and def2-TZVP on heavier atoms without the main groups' f functions, with diffuse functions on N, chalcogens and halogens. Every structure, vibration and energy here is from DFT or beyond. ", "energies": "Final energies are single points by PySCF, in the def2-TZVPD basis with density fitting, in SMD's continuum of water at 25 °C, with SMD18's radii for Br and I and at least 2 Å for each metal. Elements past Kr have def2's scalar-relativistic core potentials, and there is no other relativity, no spin–orbit coupling and no counterpoise correction. The second continuum is C-PCM, with 1.2 times the van der Waals radii (1.32 Å for H, and at least 2.4 Å for metals) and no surface tensions. The values in a vacuum are on the same structures. There most ions with two or more negative charges don't bind their last electrons, which only the basis holds in. CCSD(T) is a composite estimate of its basis limit in a vacuum, with ωB97M-V's solvation energy added: Hartree–Fock in quadruple zeta, MP2's correlation extrapolated from triple and quadruple zeta (both by PySCF), and Psi4's DLPNO-CCSD(T) less its local MP2 in triple zeta, with its normal cut-offs, but for a tight one on pairs and looser ones on triples. The bases are jun-cc-pV(n+d)Z for H, B to F and Al to Cl, cc-pwCVnZ for the d block, and aug-cc-pwCVnZ less its highest diffuse shell for the heavier p block, with core potentials from Cu on. The d block's outer cores and the heavier p block's d shells are correlated, and other cores are frozen. On 14 small reactions of ours, the local approximation was 0.014 eV (0.6% of their mean size) from canonical CCSD(T) on average, and at most 0.04 eV (3%), and bound every complex a little too weakly.", "charges_and_bond_orders": "Charges, Wiberg's bond orders (both in intrinsic atomic orbitals) and frontier levels are ωB97M-V's in SMD. Atoms are numbered by their lines in that point's own structure, and angles are in degrees.", "free_energies": "A free energy adds to each method's energy the zero-point and thermal terms of a rigid rotor and harmonic oscillator, with Grimme's free-rotor entropy for soft modes, at 1 mol/L. Each state is the lowest arrangement that was found for it, with no symmetry number or entropy of conformers, so values are for one bond. Changes of conformer and of hydrogen bonds, the moves of protons away from an intermediate's centre or within the reactants' and products' complexes, and a metal's uptake of water are all taken to be fast.", "barriers_and_rates": "The barrier is the largest rise in free energy along the path, from the separate reactants, their complex, or any intermediate that is reached before that rise's top. B3LYP-D4, with estimated thermal terms, judges which minima off the path are so reached. But where such a minimum seemed deep enough to raise the barrier, and its way in lay within about 30 kJ/mol of that top, ωB97M-V at 25 °C settles it for all methods. Every method's barrier is along the path that is lowest by ωB97M-V, which needn't be its own lowest. Rates are Eyring's, with no tunnelling or recrossing. The continuum is that of pure water at 25 °C at every temperature, which is a rough stand-in for a hot or concentrated bath, and its own entropy is counted in the energy. Bringing molecules together costs a gas's entropy here, so a barrier from the separate reactants probably grows too fast with temperature, by roughly 15 kJ/mol in 100 K, and these rates give no reliable activation energy."}, "known_errors": "These calculations missed their check against measurements, in every method. On 31 measured rates of molecules in water, ωB97M-V's barriers are 13 kJ/mol (17%) off on average, which is over a hundredfold in rate. It orders 49 of 53 clearly different pairs of molecules' rates rightly, but its differences are about as far off as the measured ones are large. Against 19 etch rates of Si, Ge and their compounds, each taken as one site's barrier, it's 27 kJ/mol (30%) off, and orders only 16 of 21 clear pairs rightly, so it doesn't predict selectivities. Its 22 activation energies are 30 kJ/mol (51%) too low on average. No molecule tested an oxidation, fluoride's attack on Si, or any bond of Si or Ge but Si–O, and nothing tested HfO₂, ZrO₂, a low-k film or any III–V compound but AlN. For Si–Si and Si–H bonds, ωB97M-V's barriers are 4 kJ/mol (5%) off on average against five etch rates of silicon, in baths with no oxidant. In our own tests, three new searches in place of the one, with an earlier and less thorough way of following them up, moved 102 barriers by 4 kJ/mol (6%) on average, 13 of them by over 10, and by at most 26. Converging and vibrating the structures again in a triple-zeta basis on every atom moved 21 smaller cases' barriers by 1.2 kJ/mol (1.4%) on average, and by at most 4. The forces leave out the grid's response. Adding it, on a finer grid, moved 34 structures' free energies by 0.3 kJ/mol on average (0.4% of a typical barrier), and by at most 3.", "separate_reactants": {"about": "The zero of every level is the cluster alone at 1 mol/L, and the etchant together with its waters at 1 mol/L, each in the continuum. That leaves out the coming together of HF₂⁻ and NH₄⁺ from a dilute bath, whose free energy is +11 kJ/mol by ωB97M-V at 1 mol/L, from three waters round each.", "cluster": {"centre": "Si2", "centre's_charge": -0.0, "centre's_neighbours": [{"atoms": "Si2–Si4", "group": "SiH₃, which leaves", "length_ang": 2.346, "bond_order": 1.0, "charge": 0.41}, {"atoms": "Si2–Si1", "group": "SiH₃", "length_ang": 2.346, "bond_order": 1.0, "charge": 0.41, "angle_from_the_leaving_atom": 110}, {"atoms": "Si2–Si3", "group": "SiH₃", "length_ang": 2.346, "bond_order": 1.0, "charge": 0.41, "angle_from_the_leaving_atom": 110}, {"atoms": "Si2–H8", "group": "H", "length_ang": 1.491, "bond_order": 0.96, "charge": -0.09, "angle_from_the_leaving_atom": 109}], "highest_filled_eV": -9.767, "lowest_empty_eV": 1.078}, "etchant_with_its_waters": {"molecules": "HF₂⁻ + NH₄⁺ + 3 H₂O", "highest_filled_eV": -11.541}}, "mechanism": "associative: the centre takes a new group, and the bond breaks afterwards", "lowest_path_found": [{"point": "the reactants' complex", "molecules": "Si₄H₁₀ + HF₂⁻ + NH₄⁺ + 3 H₂O", "free_energy_at_25_C_kJ_per_mol": {"ωB97M-V": 27.2, "PBE0-D3(BJ)": 27.9, "r²SCAN-D4": 27.8, "LC-ωPBE-D3(BJ)": 25.8, "ωB97M-V in C-PCM": 35.4}, "energy_without_thermal_terms_by_ωB97M-V_kJ_per_mol": -25.1, "centre": "Si2", "centre's_charge": -0.01, "centre's_neighbours": [{"atoms": "Si2–Si4", "group": "SiH₃, which leaves", "length_ang": 2.345, "bond_order": 1.0, "charge": 0.41}, {"atoms": "Si2–Si1", "group": "SiH₃", "length_ang": 2.345, "bond_order": 1.0, "charge": 0.41, "angle_from_the_leaving_atom": 111}, {"atoms": "Si2–Si3", "group": "SiH₃", "length_ang": 2.345, "bond_order": 1.0, "charge": 0.41, "angle_from_the_leaving_atom": 110}, {"atoms": "Si2–H14", "group": "H", "length_ang": 1.483, "bond_order": 0.96, "charge": -0.1, "angle_from_the_leaving_atom": 109}]}, {"point": "saddle 1", "what": "Between the two ends of its descents, Si2–F5 forms.", "unstable_mode_per_cm": "92i", "that_mode_mostly_changes": ["Si2–F5"], "free_energy_at_25_C_kJ_per_mol": {"ωB97M-V": 85.9, "PBE0-D3(BJ)": 88.5, "r²SCAN-D4": 86.8, "LC-ωPBE-D3(BJ)": 90.9, "ωB97M-V in C-PCM": 91.4}, "energy_without_thermal_terms_by_ωB97M-V_kJ_per_mol": 32.2, "centre": "Si2", "centre's_charge": 0.24, "centre's_neighbours": [{"atoms": "Si2–Si4", "group": "SiH₃, which leaves", "length_ang": 2.414, "bond_order": 0.89, "charge": 0.25}, {"atoms": "Si2–Si1", "group": "SiH₃", "length_ang": 2.341, "bond_order": 0.97, "charge": 0.39, "angle_from_the_leaving_atom": 98}, {"atoms": "Si2–Si3", "group": "SiH₃", "length_ang": 2.34, "bond_order": 0.98, "charge": 0.38, "angle_from_the_leaving_atom": 96}, {"atoms": "Si2–F5", "group": "F", "length_ang": 2.132, "bond_order": 0.16, "charge": -0.72, "hydrogen_bonds_accepted": 1, "angle_from_the_leaving_atom": 177}, {"atoms": "Si2–H14", "group": "H", "length_ang": 1.487, "bond_order": 0.93, "charge": -0.12, "angle_from_the_leaving_atom": 97}], "other_imaginary_modes_counted_as_real_per_cm": ["17i"]}, {"point": "intermediate 1", "what": "an adduct", "molecules": "Si₄H₁₀F⁻ + HF + NH₄⁺ + 3 H₂O", "free_energy_at_25_C_kJ_per_mol": {"ωB97M-V": 73.2, "PBE0-D3(BJ)": 73.2, "r²SCAN-D4": 71.7, "LC-ωPBE-D3(BJ)": 77.9, "ωB97M-V in C-PCM": 78.5}, "energy_without_thermal_terms_by_ωB97M-V_kJ_per_mol": 19.0, "centre": "Si2", "centre's_charge": 0.32, "centre's_neighbours": [{"atoms": "Si2–Si4", "group": "SiH₃, which leaves", "length_ang": 2.464, "bond_order": 0.82, "charge": 0.2}, {"atoms": "Si2–Si1", "group": "SiH₃", "length_ang": 2.341, "bond_order": 0.97, "charge": 0.35, "angle_from_the_leaving_atom": 91}, {"atoms": "Si2–Si3", "group": "SiH₃", "length_ang": 2.339, "bond_order": 0.97, "charge": 0.37, "angle_from_the_leaving_atom": 92}, {"atoms": "Si2–F5", "group": "F", "length_ang": 1.948, "bond_order": 0.24, "charge": -0.68, "hydrogen_bonds_accepted": 1, "angle_from_the_leaving_atom": 175}, {"atoms": "Si2–H14", "group": "H", "length_ang": 1.489, "bond_order": 0.9, "charge": -0.15, "angle_from_the_leaving_atom": 90}]}, {"point": "saddle 2", "what": "Between the two ends of its descents, Si2–Si4 breaks, H26 moves from O8 to Si4 and H27 moves from F6 to O8.", "unstable_mode_per_cm": "619i", "that_mode_mostly_changes": ["Si4–H26", "O8–H26"], "free_energy_at_25_C_kJ_per_mol": {"ωB97M-V": 122.9, "PBE0-D3(BJ)": 127.6, "r²SCAN-D4": 120.6, "LC-ωPBE-D3(BJ)": 134.2, "ωB97M-V in C-PCM": 131.5}, "energy_without_thermal_terms_by_ωB97M-V_kJ_per_mol": 74.7, "centre": "Si2", "centre's_charge": 0.69, "centre's_neighbours": [{"atoms": "Si2–Si4", "group": "SiH₃, which leaves", "length_ang": 3.523, "bond_order": 0.09, "charge": -0.1}, {"atoms": "Si2–Si1", "group": "SiH₃", "length_ang": 2.357, "bond_order": 0.97, "charge": 0.36, "angle_from_the_leaving_atom": 76}, {"atoms": "Si2–Si3", "group": "SiH₃", "length_ang": 2.355, "bond_order": 0.97, "charge": 0.36, "angle_from_the_leaving_atom": 76}, {"atoms": "Si2–F5", "group": "F", "length_ang": 1.664, "bond_order": 0.56, "charge": -0.61, "hydrogen_bonds_accepted": 0, "angle_from_the_leaving_atom": 180}, {"atoms": "Si2–H14", "group": "H", "length_ang": 1.475, "bond_order": 0.92, "charge": -0.14, "angle_from_the_leaving_atom": 77}], "other_changing_bonds": [{"atoms": "Si4–H26", "length_ang": 1.983, "bond_order": 0.39}, {"atoms": "F6–H27", "length_ang": 1.314, "bond_order": 0.27}, {"atoms": "O8–H26", "length_ang": 1.134, "bond_order": 0.5}, {"atoms": "O8–H27", "length_ang": 1.082, "bond_order": 0.56}]}, {"point": "the products' complex", "molecules": "Si₃H₇F₂⁻ + SiH₄ + NH₄⁺ + 3 H₂O", "free_energy_at_25_C_kJ_per_mol": {"ωB97M-V": -46.8, "PBE0-D3(BJ)": -11.7, "r²SCAN-D4": -26.2, "LC-ωPBE-D3(BJ)": -28.7, "ωB97M-V in C-PCM": -42.0}, "energy_without_thermal_terms_by_ωB97M-V_kJ_per_mol": -99.1, "centre": "Si2", "centre's_charge": 0.78, "centre's_neighbours": [{"atoms": "Si2–Si4", "group": "SiH₄, which leaves", "length_ang": 4.263, "bond_order": 0, "charge": 0.58}, {"atoms": "Si2–Si1", "group": "SiH₃", "length_ang": 2.352, "bond_order": 0.96, "charge": 0.32}, {"atoms": "Si2–Si3", "group": "SiH₃", "length_ang": 2.35, "bond_order": 0.96, "charge": 0.35}, {"atoms": "Si2–F5", "group": "F", "length_ang": 1.856, "bond_order": 0.36, "charge": -0.65, "hydrogen_bonds_accepted": 1}, {"atoms": "Si2–F6", "group": "F", "length_ang": 1.799, "bond_order": 0.4, "charge": -0.63, "hydrogen_bonds_accepted": 1}, {"atoms": "Si2–H14", "group": "H", "length_ang": 1.486, "bond_order": 0.91, "charge": -0.17}]}], "barrier": {"at_25_C_kJ_per_mol": {"ωB97M-V": 122.9, "PBE0-D3(BJ)": 127.6, "r²SCAN-D4": 120.6, "LC-ωPBE-D3(BJ)": 134.2, "ωB97M-V in C-PCM": 131.5}, "range_over_the_methods_kJ_per_mol": 13.6, "that_range_as_percent_of_ωB97M-V's_barrier": 11, "by_ωB97M-V_it_runs": "from the separate reactants to saddle 2", "its_parts_by_ωB97M-V_kJ_per_mol": {"energy_in_a_vacuum": 79.5, "the_continuum": -4.8, "zero_point_energy": -5.2, "thermal_enthalpy": 0.4, "minus_T_times_entropy": 53.0}, "the_same_rise_by_the_structures'_B3LYP-D4_kJ_per_mol": 142.3}, "rates": [{"celsius": 25, "barrier_by_ωB97M-V_kJ_per_mol": 122.9, "log10_of_the_rate_per_second_with_1_mol_per_L_of_etchant_with_its_parts_together": {"ωB97M-V": -8.7, "PBE0-D3(BJ)": -9.6, "r²SCAN-D4": -8.3, "LC-ωPBE-D3(BJ)": -10.7, "ωB97M-V in C-PCM": -10.3}}, {"celsius": 80, "barrier_by_ωB97M-V_kJ_per_mol": 133.0, "log10_of_the_rate_per_second_with_1_mol_per_L_of_etchant_with_its_parts_together": {"ωB97M-V": -6.8, "PBE0-D3(BJ)": -7.5, "r²SCAN-D4": -6.5, "LC-ωPBE-D3(BJ)": -8.5, "ωB97M-V in C-PCM": -8.1}}], "net_reaction": {"about": "That bond's reaction with the neutral reagent, between separate molecules in the continuum with no explicit water, each at 1 mol/L but for water, which is pure. Against eight measured equilibria, ωB97M-V's net reactions are 28 kJ/mol (109%) too favourable for the four in which HF replaces a borate's OH, and 6 (47%) off on average for the rest. Against the NBS tables (Wagman et al., J. Phys. Chem. Ref. Data 11, Suppl. 2, 1982), ωB97M-V in SMD hydrates a lone HF 14 kJ/mol (43%) too weakly, and a water 4 kJ/mol (16%) too strongly, which by itself makes the side with HF too high.", "smiles": "F + [SiH3][SiH]([SiH3])[SiH3] >> F[SiH]([SiH3])[SiH3] + [SiH4]", "free_energy_at_25_C_kJ_per_mol": {"ωB97M-V": -92.4, "PBE0-D3(BJ)": -68.5, "r²SCAN-D4": -85.0, "LC-ωPBE-D3(BJ)": -76.4, "CCSD(T)": -84.6, "ωB97M-V in C-PCM": -93.7}, "energy_without_thermal_terms_by_ωB97M-V_kJ_per_mol": -83.6}, "other_saddles_or_held_points": {"about": "These are the structures' own B3LYP-D4 energies, with no thermal terms, above the reactants' complex. None is on the paths above.", "list": [{"between": ["the products' complex", "an intermediate with the bond broken and a new group on the centre"], "is_a_saddle": true, "energy_kJ_per_mol": 113.7, "changing_bonds_ang": ["Si–H 1.93", "F–H 1.12", "O–H 1.24", "O–H 1.16"]}]}, "starts_in_the_search": 9471, "series": ["Si–SiH₃, with H or SiH₃ on the centre, in which what changes is the number of SiH₃ groups on the centre", "SiH–SiH₃, with SiH₃ or GeH₃ on the centre, in which what changes is the number of GeH₃ groups on the centre", "MH with three M′H₃ groups, one of which leaves, in which what changes is the elements M and M′", "SiH–SiH₃, with SiH₃ or OSiH₃ on the centre, in which what changes is the number of OSiH₃ groups on the centre", "SiH(SiH₃)₂–SiH₃ with each etchant"], "structures_ang": {"the separate cluster": ["Si -0.854 -2.035 -0.219", "Si -0.554 0.232 0.304", "Si -0.176 1.452 -1.663", "Si 1.281 0.477 1.745", "H 0.366 -2.557 -0.890", "H -1.093 -2.835 1.012", "H -2.010 -2.222 -1.136", "H -1.780 0.748 0.977", "H 1.048 0.942 -2.337", "H 0.017 2.896 -1.365", "H -1.322 1.314 -2.602", "H 1.491 1.907 2.096", "H 1.077 -0.292 3.001", "H 2.510 -0.028 1.078"], "the reactants' complex": ["Si 2.148 1.029 2.258", "Si 1.393 0.502 0.101", "Si 2.343 -1.531 -0.579", "Si 1.953 2.208 -1.407", "F -1.814 0.286 2.677", "F -3.063 0.526 0.752", "N -2.038 -1.771 -0.382", "O -2.160 1.798 -1.419", "O -0.653 -2.143 2.113", "O -0.943 -0.368 -2.610", "H 1.527 2.288 2.749", "H 1.808 -0.063 3.210", "H 3.625 1.205 2.259", "H -0.082 0.366 0.150", "H 1.840 -1.944 -1.916", "H 2.029 -2.611 0.395", "H 3.822 -1.392 -0.657", "H 3.410 2.495 -1.333", "H 1.212 3.456 -1.083", "H 1.623 1.817 -2.803", "H -2.391 0.421 1.797", "H -2.650 -2.557 -0.621", "H -1.370 -2.056 0.362", "H -1.544 -1.429 -1.234", "H -2.596 -0.976 -0.001", "H -2.475 1.394 -0.574", "H -1.559 2.509 -1.151", "H -0.963 -1.260 2.412", "H 0.306 -2.135 2.249", "H -1.394 -0.532 -3.452", "H -1.345 0.465 -2.260"], "saddle 1": ["Si 0.262 -1.340 -1.401", "Si -1.275 -2.287 0.089", "Si -2.439 -0.863 1.537", "Si -3.103 -2.622 -1.452", "F 0.406 -2.046 1.377", "F 3.531 1.755 -1.109", "N 0.969 2.791 -1.397", "O -0.266 2.261 1.094", "O 3.682 0.348 0.808", "O 1.421 0.206 2.082", "H -0.328 -1.064 -2.744", "H 0.802 -0.051 -0.898", "H 1.419 -2.253 -1.622", "H -1.121 -3.711 0.491", "H -1.815 -0.634 2.867", "H -3.830 -1.346 1.772", "H -2.575 0.474 0.883", "H -4.298 -3.323 -0.879", "H -2.722 -3.431 -2.654", "H -3.643 -1.342 -2.015", "H -0.343 3.019 1.696", "H 0.474 2.637 -0.489", "H 0.998 3.794 -1.613", "H 1.939 2.416 -1.329", "H 0.467 2.301 -2.146", "H 0.817 0.908 1.758", "H -1.174 1.928 0.991", "H 4.344 0.680 1.434", "H 3.603 1.145 -0.254", "H 2.800 0.311 1.315", "H 0.998 -0.662 1.810"], "intermediate 1": ["Si -1.198 0.861 2.208", "Si -1.453 -0.380 0.239", "Si -3.554 -1.318 -0.185", "Si -0.661 -2.417 1.376", "F -1.952 1.226 -0.745", "F 1.129 1.718 -3.173", "N 2.139 -0.628 -2.246", "O 0.063 2.689 -1.319", "O 1.863 2.341 0.597", "O 2.541 -0.338 0.567", "H -1.334 2.339 2.075", "H -2.232 0.412 3.186", "H 0.124 0.601 2.847", "H -0.354 -0.501 -0.757", "H -3.435 -2.403 -1.203", "H -4.605 -0.381 -0.674", "H -4.076 -1.958 1.056", "H 0.820 -2.356 1.652", "H -0.809 -3.691 0.595", "H -1.248 -2.743 2.718", "H 0.600 2.198 -2.278", "H 3.009 -0.872 -2.731", "H 1.452 -1.374 -2.399", "H 2.320 -0.538 -1.222", "H 1.762 0.275 -2.626", "H -0.748 2.138 -1.098", "H 0.698 2.579 -0.551", "H 2.084 1.383 0.679", "H 1.637 2.634 1.492", "H 3.442 -0.518 0.880", "H 1.977 -0.976 1.038"], "saddle 2": ["Si -0.999 -2.607 0.185", "Si 0.016 -0.940 1.507", "Si -1.326 -0.001 3.200", "Si -2.533 0.757 -0.234", "F 1.219 -1.751 2.322", "F 1.562 2.254 -1.054", "N 0.529 0.232 -2.522", "O -0.155 2.574 0.586", "O 3.450 0.545 -0.272", "O 2.206 -1.683 -1.299", "H -1.271 -2.144 -1.198", "H -0.068 -3.767 0.118", "H -2.268 -3.073 0.798", "H 0.756 0.056 0.711", "H -2.768 -0.266 2.976", "H -1.115 1.462 3.333", "H -0.946 -0.634 4.497", "H -3.175 -0.530 0.215", "H -2.431 0.496 -1.725", "H -3.729 1.682 -0.194", "H -0.552 3.455 0.467", "H -0.474 0.125 -2.328", "H 1.060 -0.595 -2.160", "H 0.669 0.321 -3.533", "H 0.892 1.084 -2.027", "H -0.974 1.817 0.380", "H 0.622 2.453 -0.158", "H 3.481 0.544 0.696", "H 2.767 1.222 -0.506", "H 2.824 -2.134 -1.893", "H 2.732 -0.952 -0.886"], "the products' complex": ["Si -1.131 -1.380 -0.144", "Si 0.132 0.369 -1.081", "Si 1.026 0.152 -3.243", "Si 2.622 -3.091 -1.007", "F -1.439 0.909 -1.907", "F 1.662 -0.125 -0.273", "N -1.574 2.592 1.878", "O 1.807 -0.414 2.385", "O -0.674 0.332 3.249", "O -3.239 2.068 -0.328", "H -1.618 -2.287 -1.223", "H -0.402 -2.226 0.841", "H -2.345 -0.853 0.541", "H 0.184 1.685 -0.392", "H 2.471 -0.207 -3.289", "H 0.865 1.420 -4.013", "H 0.289 -0.898 -4.003", "H 3.701 -2.150 -1.386", "H 3.039 -4.468 -1.379", "H 2.387 -3.044 0.454", "H 1.814 -0.301 1.407", "H -0.747 3.088 1.530", "H -2.056 3.190 2.558", "H -1.269 1.703 2.350", "H -2.216 2.391 1.071", "H 1.375 -2.765 -1.740", "H 2.495 0.184 2.715", "H -1.230 -0.460 3.212", "H 0.222 0.039 2.941", "H -3.539 2.889 -0.747", "H -2.614 1.660 -0.975"]}, "run_times": ["search by a learned potential (OrbMol-v2) plus a model of solvation (31 atoms): 697 s on 32 vCPUs (AMD EPYC).", "convergence of saddles, with the descents to their ends, by B3LYP-D4 in C-PCM water, in PySCF, 12 runs (31 atoms): 135 to 1,466 s each on 8 vCPUs (AMD EPYC, Intel Xeon).", "relaxation of the lowest candidates by B3LYP-D4 in C-PCM water, in PySCF, 3 runs (31 atoms): 494 to 772 s each on 8 vCPUs (AMD EPYC, Intel Xeon).", "vibrations by B3LYP-D4 in C-PCM water, in PySCF, 5 runs (31 atoms): 501 to 719 s each on 32 vCPUs (AMD EPYC).", "search by a learned potential (OrbMol-v2) plus a model of solvation, 3 runs (11 to 17 atoms): 21 to 483 s each on 16 vCPUs (AMD EPYC).", "relaxation of the lowest candidates by B3LYP-D4 in C-PCM water, in PySCF, 5 runs (2 to 17 atoms): 12 to 150 s each on 4 vCPUs (AMD EPYC).", "vibrations by B3LYP-D4 in C-PCM water, in PySCF, 2 runs (14 to 17 atoms): 98 to 161 s each on 16 vCPUs (AMD EPYC).", "search by a learned potential (OrbMol-v2) plus a model of solvation, 2 runs (2 to 5 atoms): 11 to 16 s each on 4 vCPUs (AMD EPYC).", "vibrations by B3LYP-D4 in C-PCM water, in PySCF, 3 runs (2 to 11 atoms): 7 to 182 s each on 4 vCPUs (AMD EPYC).", "def2-TZVPD single points in PySCF, in four functionals in SMD water, and in ωB97M-V also in C-PCM and a vacuum, 10 runs (2 to 31 atoms): 11 to 1,447 s each on 4 vCPUs (AMD EPYC, Intel Xeon)."]}